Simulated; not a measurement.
{"formula": "Sr(BF4)3", "space_group": "P6_3/m", "property": "surface energy and work function", "of": {"face": "(1 0 -1 0)", "termination": "half a plane of F, with half a plane of F at 0.35 Å and B at 0.95 Å beneath it as cut"}, "method": {"name": "r²SCAN on a slab", "program": "dft", "known_error": "In our r²SCAN tests on four faces of Fe and Ni, work functions were 0.25 to 1.0 eV too low, and Fe's mean surface energy matched measurement; other magnets' are untested."}, "notes": ["The slab was started in the crystal's magnetic order, and no other was tried at the face.", "The surface stress is rough: in our test on one face of a metal, it went from 0.8 to 1.9 N/m with the mesh and the thickness.", "The cut isn't flat, but goes round some atoms.", "The cut breaks 3.6 Sr–F (2.50 Å) bonds per nm², for the two new faces together.", "The slab is bare and stoichiometric. A learned potential (PET-OMat) chose its cut and starting positions, from which r²SCAN relaxed it. A reconstruction may have been missed, and no other thickness was tried.", "The remaining notes are on the crystal's structure and ground state.", "r²SCAN can give a metal moments that are too large, or that the real one lacks, and can choose the wrong order."], "caution": "Some of these results are doubtful; see the notes after them.", "structure": {"cell": {"a": 9.129, "c": 6.111}, "sites": [["Sr", "2c", "1/3", "2/3", 0.25], ["B", "6h", 0.3926, 0.099, 0.25], ["F", "6h", 0.021, 0.4657, 0.25], ["F", "6h", 0.2182, 0.023, 0.25], ["F", "12i", 0.2016, 0.7457, 0.5629]], "relaxed_in": "r²SCAN", "starting_structure": "a calculated one from the Alexandria database", "slab": {"atoms": 64, "thickness_A": 15.8, "surface_cell": {"a": 6.11, "b": 9.13, "gamma": 90.0}}}, "values": {"surface_energy_J_per_m2": 0.1, "work_function_eV": 10.28, "tensile_surface_stress_averaged_over_directions_N_per_m": 0.3, "outer_atoms_move_out_from_slab_middle_A": {"F": 0.25}}, "ground_state": {"method": "r²SCAN", "program": "dft", "energy_above_hull_meV_per_atom": 53, "magnetic_order": "ferromagnetic", "kind_of_order_is_decided_in_this_method": false}, "notes_on_the_results": {"notes": ["The work function lies outside the usual range, so it may be wrong.", "The surface energy is so low that long-range dispersion forces, which r²SCAN lacks, may add much to it.", "The atoms of so soft a crystal can stay where the learned potential left them, with forces under the limit, so the outer atoms' moves are unsure.", "The remaining notes are on the crystal's structure and ground state.", "The magnetic order is undecided, since a rougher run with opposed spins, which are slight within the atomic spheres, ended near or below parallel spins and wasn't followed up.", "The ground state's Fermi level lies less than 0.1 eV below a gap of about 9.5 eV, with 2 holes between them for every 32 atoms. The crystal's carriers and moments are those of holes in its anions' p bands. A functional without exact exchange spreads such holes too far, and so can a hybrid on the same symmetric structure. A real crystal would probably trap them, on single anions or in bonds between two, and not be a magnetic metal."]}, "run_times": {"this_property": ["The learned potential PET-OMat, first guess at the structure, which DFT may not use (32 atoms): 46 s on 4 vCPUs (AMD EPYC).", "The learned potential PET-OMat, screening and relaxations of candidate slabs, 5 runs: from 9 s (at most 96 atoms) to 14 min (at most 200 atoms, 9 faces) on 16 vCPUs (AMD EPYC), summing to 31 min.", "r²SCAN relaxation in a fixed cell, 4 runs (spin-polarised, cell with vacuum): from 2.5 min (64 atoms, 24 k-points, 10 steps) to 43 min (128 atoms, 12 k-points, 36 steps) on 16 vCPUs (AMD EPYC), summing to 67 min.", "r²SCAN single point, 7 runs (spin-polarised): from 74 s (32 atoms, 486 k-points) to 12 min (128 atoms, 24 k-points, cell with vacuum) on 16 vCPUs, summing to 33 min.", "Together these used 35 vCPU-hours.", "These runs were for 4 cuts of its faces together."]}}